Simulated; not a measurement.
{"formula": "Sc4Co3Al16", "space_group": "P4/mmm", "property": "plasma frequency and Fermi velocity", "method": {"name": "r²SCAN", "program": "The DFT code and BoltzTraP2 26.3.1", "known_error": "In our tests on 28 metals, its plasma frequencies missed the measured ones by 13% in the median and were mostly too high, most of all in the magnets Fe and FeSn, at 1.7 and 2.6 times the measured."}, "notes": ["BoltzTraP2 interpolated the bands from 385 irreducible k-points. The sums over the Fermi surface are at 300 K, without spin–orbit coupling. The plasma frequency is Drude's, unscreened. All electrons are taken to have one mean free path λ, which isn't calculated. Correlations that make electrons heavier are left out.", "The remaining notes are on the crystal's structure and ground state.", "r²SCAN puts the magnetic metals Cr, Fe and Co too low in energy beside many of their compounds, so one that has been made can seem unstable, most of all where that element is among its competing phases."], "values": {"plasma_frequency_eV": 2.59, "rms_fermi_velocity_1e5_m_per_s": 4.21, "resistivity_times_mean_free_path_1e-16_ohm_m2": 33.8, "lowest_plasma_frequency_eV": 1.56, "highest_plasma_frequency_eV": 2.97, "resistivity_times_mean_free_path_along_best_axis_1e-16_ohm_m2": 27.0, "resistivity_times_mean_free_path_along_worst_axis_1e-16_ohm_m2": 68.2}, "structure": {"cell": {"a": 5.863, "c": 10.815}, "sites": [["Sc", "4i", 0, 0.5, 0.1918], ["Co", "1a", 0, 0, 0], ["Co", "2e", 0, 0.5, 0.5], ["Al", "2g", 0, 0, 0.2117], ["Al", "2h", 0.5, 0.5, 0.1934], ["Al", "4j", 0.2744, 0.2744, 0], ["Al", "8r", 0.2501, 0.2501, 0.3812]], "relaxed_in": "r²SCAN", "starting_structure": "a calculated one from the Alexandria database"}, "ground_state": {"method": "r²SCAN", "program": "dft", "energy_above_hull_meV_per_atom": 32, "magnetic_order": "none"}, "notes_on_the_results": {"notes": ["The plasma frequency is 2.97 eV in the ab plane and 1.56 along c, with a root mean square of 2.59. On their own k-mesh, these sums have 0.23 states per eV and atom at the Fermi level.", "The resistivity times λ is 27.0 × 10⁻¹⁶ Ω m² in the ab plane and 68.2 along c, with a harmonic mean of 33.8."]}, "run_times": {"this_property": ["r²SCAN single point with band energies, 7 runs (23 atoms, 128 k-points): from 9 s (bands at 30 k-points) to 30 s (bands at 320 k-points) on 16 vCPUs (AMD EPYC), summing to 2.4 min.", "BoltzTraP2, band interpolation and Boltzmann transport, 4 runs (23 atoms, 9 bands): from 3 s (30 irreducible k-points) to 5 s (385 irreducible k-points) on 4 vCPUs (AMD EPYC), summing to 15 s.", "Together these used 40 vCPU-minutes."]}}